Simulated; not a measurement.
{"formula": "AlICl6", "space_group": "P2_1", "property": "point defect", "of": {"defect": "Al vacancy"}, "method": {"name": "r²SCAN+rVV10 supercell at one k-point, searched from several starting structures in PBEsol, corrected for its size, and set against HSE06's band edges", "program": "VASP 6.6.1, with our DFT code for the band edges and the permittivity, and pydefect 0.10.1 for the correction", "known_error": "This sort of defect wasn't checked systematically, but donors' levels deeper than 0.1 eV were 0.4 eV from measured ones on average, and anion vacancies' 0.6 eV; formation energies were 0.5 eV off for Schottky and Frenkel pairs, nearly all in halides, and a like calculation of neutral oxygen vacancies was 0.8 eV off."}, "notes": ["Charges from +1 to −3 were calculated, in a supercell of 48 atoms whose images lie 9.8 Å apart. There, at one mean-value k-point, away from Γ, VASP relaxed 36 defect structures with PBEsol, and then, with r²SCAN+rVV10, the best at each charge that the defect held. A relaxation stops, often at its first step in the second functional, once it is predicted to gain under 4 meV more in the first or 8 meV in the second, and that gain is counted. One that runs out of steps may have up to 50 meV left. The size correction (after Kumagai and Oba) uses a static permittivity of 4.1 to 7.1 by axis.", "The remaining notes are on the crystal's structure and ground state.", "The gap of a halide in r²SCAN+rVV10 is typically 25 to 35% too narrow, by our tests.", "With spin–orbit coupling a gap in r²SCAN+rVV10 is usually too narrow, so it needn't be nearer the real one than the gap without."], "caution": "Some of these results are doubtful; see the notes after them.", "structure": {"cell": {"a": 6.051, "b": 10.849, "c": 6.981, "beta": 97.87}, "sites": [["Al", "2a", 0.0866, 0, 0.0214], ["I", "2a", 0.4856, 0.3423, 0.3063], ["Cl", "2a", 0.1887, 0.1272, 0.8223], ["Cl", "2a", 0.1932, 0.8138, 0.952], ["Cl", "2a", 0.1998, 0.0399, 0.3149], ["Cl", "2a", 0.2004, 0.3868, 0.4917], ["Cl", "2a", 0.2779, 0.4924, 0.0007], ["Cl", "2a", 0.3052, 0.7139, 0.468]], "relaxed_in": "r²SCAN+rVV10", "starting_structure": "a measured one from the Crystallography Open Database"}, "values": {"host_band_gap_eV": 3.42, "transition_levels": [{"charges": "+1/0", "above_valence_band_eV": 0.58, "below_conduction_band_eV": 2.84}, {"charges": "0/-1", "above_valence_band_eV": 1.3, "below_conduction_band_eV": 2.12}, {"charges": "-1/-2", "above_valence_band_eV": 2.63, "below_conduction_band_eV": 0.79}], "formation_energy_with_fermi_level_at_valence_band_top_eV": {"+1": 0.05, "0": 0.64, "-1": 1.93, "-2": 4.56, "-3": 8.06}, "formation_energy_with_fermi_level_in_mid_gap_eV": 0.22, "growth_for_these_energies": {"chemical_potentials_from_elements_at_0_K_eV": {"Al": -7.06}, "in_equilibrium_with": ["the phases into which the crystal would decompose, in its place", "I₂ gas at 1000 K and 1 bar", "solid AlCl₃ from the Materials Project", "solid ICl₃ from the Materials Project"]}, "unpaired_electrons": {"+1": 0, "0": 1, "-1": 0, "-2": 1}, "capture_of_a_carrier": {"charge_before": 0, "captures": "electron", "zero_phonon_line_eV": 2.12, "relaxation_energy_eV": 0.27, "mean_phonon_energy_meV": 30, "huang_rhys_factor": 8.8, "classical_barrier_to_nonradiative_capture_eV": 3.22, "emission_peak_if_radiative_eV": 1.86, "emission_width_at_300_K_eV": 0.29}}, "ground_state": {"method": "r²SCAN+rVV10", "program": "our DFT code", "energy_above_hull_meV_per_atom": 9, "magnetic_order": "none"}, "notes_on_the_results": {"notes": ["Aligned by the mean electrostatic potential, HSE06's valence-band top lies 0.61 eV below r²SCAN+rVV10's, and its conduction-band bottom 0.29 eV above r²SCAN+rVV10's, whose gap is 2.52 eV with the supercell's settings. These values leave out spin–orbit coupling, which narrows the ground state's gap by 0.12 eV. Unless it is said below, a deep level stays put while those edges move, so its depth changes by that edge's shift.", "At a charge of −2, with one unpaired electron and 91% of the atoms' spin on one I and two Cl, one Cl atom nearby moves 1.4 Å, and then has 1 Cl at 1.98 Å. At a charge of −1, its 4 nearest Cl (at first 2.11 to 2.19 Å away) move by up to 0.3 Å outwards and 0.6 Å inwards, and two Cl have formed a bond of 1.98 Å. At a charge of 0, with one unpaired electron and 87% of the atoms' spin on two I and five Cl, its 4 nearest Cl (at first 2.11 to 2.19 Å away) move by up to 0.3 Å outwards and 0.6 Å inwards, and two Cl have formed a bond of 1.98 Å. At a charge of +1, one Cl atom nearby moves 2.2 Å, into the empty site, and then has 1 Cl at 2.01 Å, while one other Cl atom moves 1.7 Å.", "At a charge of −3 it or the atoms near it can rearrange, but the best such structure that was found misses being stable by 0.08 eV where it comes nearest: one Cl atom nearby moves 1.1 Å towards the site, and then has 1 Cl at 2.14 Å.", "By these energies the crystal can't form from Cl₂ and I₂ at 1000 K and 1 bar (−1.20 eV for Cl and −1.06 eV for I), so, of the growths that its competing phases allow, the one that needs the least of those gases is taken, whether or not it is the best. These energies put the crystal 9 meV per atom above its competing phases of other formulas, which is within the functional's error, so it is taken as level with them, which narrows the chemical potentials' range or fixes them.", "At a charge of 0 the defect can capture an electron from the conduction-band bottom, which frees 2.12 eV. The atoms then move, by 2.8 amu^½ Å in mass-weighted distance, and give 0.27 eV to phonons, so the emission peaks at 1.86 eV. Of that relaxation, 0.17 eV is the correction for the cell's size, mostly for the ions' polarisation beyond it. The motion and its forces are only those within the cell. By the forces that set off that motion, the phonons' mean energy is 30 meV, and so the Huang–Rhys factor is 8.8. That makes the band 0.21 eV wide at half its height in the cold, and 0.29 eV at 300 K. The two states' parabolas cross 3.2 eV up, which is the classical barrier to capture without light. Any error in HSE06's gap passes into these energies. Stiff modes rule the phonons' mean energy, so the Huang–Rhys factor is a lower bound. The electron is taken from its band's edge, though by this method it first traps itself in this crystal, by 1.33 eV, which would lower the zero-phonon line by as much. In our tests in GaN, this method's emission peaks were 0.15 to 0.9 eV too low.", "At a charge of −1 at least one starting structure didn't settle, or rearranged the whole cell, and is left out. At a charge of −1 or above, the vacancy's holes can bond the anions around it in many ways. So further starting structures brought those anions together, or moved one towards the empty site. The most promising new structures, if any, were also relaxed in r²SCAN+rVV10, and count where it finds them clearly lower. A still lower one isn't ruled out.", "With the Fermi level less than 1.49 eV below the conduction-band bottom its energy is below zero, so it would form until it had pushed the Fermi level back.", "The size correction reaches 2.6 eV, so the energy at a charge of −3 is less sure. The level (+1/0) lies inside r²SCAN's own valence band, and would leave the gap if it moved with that edge to HSE06's. By this method, the last electron at a charge of −2 is bound hardly more deeply, if at all, than one that traps itself in the perfect crystal, which gains 1.33 eV with its self-interaction avoided. So it may belong or pass to the host, and that charge may not be stable. Only the nearest neighbours are listed, so longer bonds may be left out. HSE06 often makes so wide a gap too narrow, by a few tenths of an eV or, in the widest, by over 2 eV, so levels may lie further from one edge or both than is given, and one just inside the true gap may be missed. The edges' error also passes into the formation energies of charged states, and of those with a shallow or localised carrier."]}, "run_times": {"this_property": ["Our DFT code, r²SCAN single point (16 atoms, 24 k-points): 20 s on 4 vCPUs (AMD EPYC).", "Our DFT code, r²SCAN single point (16 atoms, 90 k-points): 9 s on 16 vCPUs (AMD EPYC).", "Our DFT code, r²SCAN single point with band energies (16 atoms, 24 k-points, bands at 79 k-points): 24 s on 16 vCPUs (AMD EPYC).", "Our DFT code, r²SCAN single point with band energies, 2 runs (16 atoms): 22 s (24 k-points, bands at 15 k-points) and 31 s (48 k-points, bands at 4 k-points) on 4 vCPUs (AMD EPYC).", "Our DFT code, HSE06 single point with band energies (16 atoms, 24 k-points, bands at 3 k-points): 2.8 min on 16 vCPUs (Intel Xeon).", "Our DFT code, r²SCAN DFPT Γ-point phonons, permittivity and Born charges with their ground state (16 atoms, 40 k-points, further k-points of its own for the field's response): 77 s on 16 vCPUs (AMD EPYC).", "pydefect, finite-size charge corrections, 41 runs: 2 to 3 s each on 4 vCPUs, summing to 1.7 min.", "Its runs, timed or not, include those on the perfect crystal, and any on an element, but not those behind its hull of competing phases."]}}